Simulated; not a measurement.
{"formula": "CdSnAs2", "space_group": "I-42d", "property": "an insulator's quasiparticle gap, as photoemission measures it", "method": {"name": "G₀W₀, starting from the crystal as relaxed in HSE06", "program": "dft", "settings": {"start": "HSE06"}, "as_run": ["G₀W₀ from HSE06, by the DFT code, on the structure that HSE06 relaxed in the DFT code, with the screening's full dependence on frequency and without spin–orbit coupling or phonons."], "by_quantity": ["band gap, least direct gap: G₀W₀ from HSE06"], "in_general": "One step of many-body perturbation theory corrects a starting functional's band edges for screened exchange and correlation. Excitons, phonons and spin–orbit coupling, which usually lower absorption edges, are left out. Started from r²SCAN it averaged 0.1 eV above 24 simple solids' measured gaps, and started from HSE06 0.3, scattering by 0.2. From r²SCAN, shallow filled d levels left gaps too narrow, by 1.4 eV in CuCl and 0.5 in ZnO, probably partly because our basis is incomplete. The DFT code calculates the quasiparticle levels. Our own scripts extrapolate them in plane waves and k-points, interpolate the corrections onto the crystal's denser bands, and for heavy atoms may estimate spin–orbit coupling from its effect in r²SCAN."}, "notes": ["G₀W₀ from HSE06, by the DFT code, on the structure that HSE06 relaxed in the DFT code, with the screening's full dependence on frequency and without spin–orbit coupling or phonons."], "caution": "Some of these results are doubtful; see the notes after them.", "structure": {"cell": {"a": 6.145, "c": 12.025}, "sites": [["Cd", "4a", 0, 0, 0], ["Sn", "4b", 0, 0, 0.5], ["As", "8d", 0.2558, 0.25, 0.125]], "relaxed_in": "HSE06", "starting_structure": "a calculated one from the Materials Project"}, "values": {"band_gap_by_G₀W₀_from_HSE06_in_eV": 0.24, "least_direct_gap_by_G₀W₀_from_HSE06_in_eV": 0.24, "excess_of_the_least_direct_gap_over_the_band_gap_by_G₀W₀_from_HSE06_in_eV": 0}, "notes_on_the_results": {"notes": ["Band gap by G₀W₀: 0.24 eV, direct, at Γ.", "In HSE06, G₀W₀'s two edge states lie 0.22 eV apart. With bare exact exchange in place of HSE06's exchange and correlation they would lie 4.4 eV apart, so screening takes back 4.2 eV. The quasiparticles' weights Z are 0.74 at the top and 0.75 at the bottom.", "Convergence: 75 k-points, with the screening and the empty bands cut off at 100 eV, give an unconverged 0.29 eV. Extrapolating the mesh, from 32 and 75 points, changes that by +0.03 eV. Extrapolating the basis, by runs with harder PAW files and cutoffs of up to 260 eV on a coarser mesh, and by a remainder that is fitted to higher cutoffs in small cells, changes it by −0.08 eV. The numerical error is about ±0.06 eV, mostly from the basis.", "So narrow a gap in HSE06 screens too strongly, and one step of GW from it is unreliable. Spin–orbit coupling on Sn can narrow the gap by tenths of an eV or more where its p or d states form a band edge, above all a degenerate one."], "on_the_method": {"caveats": ["So narrow a gap in HSE06 screens too strongly, and one step of GW from it is unreliable.", "The numerical error is about ±0.06 eV, mostly from the basis."], "uncertainty_of_the_calculation": {"band gap": "0.06 eV"}}}, "run_times": {"this_calculation": ["G₀W₀@HSE06 quasiparticle energies with their ground state, 4 runs (8 atoms): from 3.8 min (32 k-points, 580 bands, 100 eV screening cutoff) to 64 min (16 k-points, 1,165 bands, 165 eV screening cutoff) on 16 vCPUs, summing to 88 min.", "G₀W₀@HSE06 quasiparticle energies with their ground state (8 atoms, 16 k-points, 580 bands, 100 eV screening cutoff): 38 min on 4 vCPUs (Intel Xeon).", "G₀W₀@HSE06 quasiparticle energies with their ground state (8 atoms, 16 k-points, 2,233 bands, 260 eV screening cutoff): 25 min on 60 vCPUs (AMD EPYC).", "G₀W₀@HSE06 quasiparticle energies with their ground state, stopped by an error (8 atoms, 4 k-points, 105 eV screening cutoff): 71 s on 16 vCPUs (AMD EPYC).", "r²SCAN single point with band energies (8 atoms, 200 k-points, bands at 11 k-points): 22 s on 4 vCPUs (Intel Xeon).", "r²SCAN single point (8 atoms, 36 k-points): 10 s on 4 vCPUs (Intel Xeon).", "Together these used 52 vCPU-hours."]}}